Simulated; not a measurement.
{"formula": "Tl2BeSnF6", "space_group": "P1", "property": "band gap", "method": {"name": "HSE06, without phonons or spin–orbit coupling, but for the values that name the coupling", "program": "dft", "known_error": "In our tests on ten halides of Tl or Pb, HSE06 without spin–orbit coupling missed the measured gap by 0.3 eV on average, either way."}, "notes": ["HSE06's band edges were sought on its k-mesh, at points where the ground state's bands lie at or near their edges, and where its own levels pointed to a narrower gap. So a place that symmetry doesn't fix is usually taken from those bands, and is only rough.", "The change that spin–orbit coupling makes to the gap is from HSE06 made self-consistent with it.", "In our tests on five halides of Tl or Pb, HSE06's gap with the coupling was 0.4 to 1.0 eV narrower than the measured one.", "Coordinates of k are in the reciprocal axes of the conventional cell."], "caution": "The crystal's structure or ground state is in some doubt; see the notes after the results.", "values": {"band_gap_eV": 4.12, "gap_type": "indirect, but nearly direct", "valence_top_at": "near k = (0.48, 0.36, −0.65)", "conduction_bottom_at": "near k = (0.53, 0.45, −0.64)", "least_direct_gap_eV": 4.15, "least_direct_gap_at": "near k = (0.5, 0.41, −0.64)", "band_gap_with_spin_orbit_eV": 3.88, "least_direct_gap_with_spin_orbit_eV": 3.91}, "structure": {"cell": {"a": 5.704, "b": 5.237, "c": 6.969, "alpha": 110.6, "beta": 110.92, "gamma": 91.03}, "sites": [["Tl", "1a", 0, 0, 0], ["Tl", "1a", 0.2513, 0.8261, 0.5881], ["Be", "1a", 0.708, 0.5045, 1.0115], ["Sn", "1a", 0.6176, 1.2406, 0.3982], ["F", "1a", 0.5777, 0.3291, 1.0971], ["F", "1a", 0.5893, 0.76, 0.0003], ["F", "1a", 0.7184, 0.6634, 0.5478], ["F", "1a", 0.6913, 0.3049, 0.7755], ["F", "1a", 0.99, 0.2243, 0.4519], ["F", "1a", 0.9966, 0.5871, 0.1617]], "relaxed_in": "r²SCAN", "starting_structure": "a calculated one from the Alexandria database"}, "ground_state": {"method": "r²SCAN", "program": "dft", "energy_above_hull_meV_per_atom": 38, "band_gap_eV": 3.52, "band_gap_with_spin_orbit_eV": 3.27, "magnetic_order": "none"}, "notes_on_the_results": {"notes": ["At their nearest, the two edges' k-points lie 0.15 Å⁻¹ apart.", "The remaining notes are on the crystal's structure and ground state.", "The crystal's relaxation moved far from the starting structure."]}, "run_times": {"this_property": ["HSE06 single point with band energies, 2 runs (10 atoms, 36 k-points): 8 s (bands at 5 k-points) and 24 s (bands at 9 k-points) on 16 vCPUs.", "HSE06+SOC single point with band energies (10 atoms, 36 k-points, bands at 5 k-points): 56 s on 16 vCPUs (AMD EPYC).", "Together these used 23 vCPU-minutes."]}}